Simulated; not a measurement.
{"formula": "ScAg", "space_group": "Pm-3m", "property": "core-level shift in X-ray photoemission", "of": {"line": "Ag 3d", "reference": "silver, in space group 225"}, "method": {"name": "r²SCAN without spin–orbit coupling, with a core electron lifted to the Fermi level on one atom in a supercell of 32 atoms, and the valence electrons relaxed (ΔSCF). Our own script subtracts the reference crystal's result", "program": "VASP 6.6.1", "known_error": "In our tests on 43 lines of metals it missed the measured shifts by 0.3 eV on average, and Pd's and Pt's in intermetallics were about 0.6 too high."}, "notes": ["A positive shift is a higher binding energy than the reference's. The initial-state part is from the level's depth in the ground state, and the screening part is positive where the hole is screened less well than in the reference. Satellites, vibrations and surfaces are left out.", "The level's depth is from the crystal's own cell, and the screening part from two runs of the supercell with the same settings, with the hole and without. There the hole's atom is a species of its own, and the others may have softer PAW files.", "The reference was calculated at its measured structure."], "values": {"binding_energy_from_the_fermi_level_eV": 368.71, "binding_energy_shift_eV": 0.41, "initial_state_part_eV": 0.73, "screening_part_eV": -0.32, "counted_from": "the Fermi level", "reference_counted_from": "the Fermi level"}, "structure": {"cell": {"a": 3.415}, "sites": [["Sc", "1a", 0, 0, 0], ["Ag", "1b", 0.5, 0.5, 0.5]], "relaxed_in": "r²SCAN", "starting_structure": "a measured one from the Crystallography Open Database"}, "ground_state": {"method": "r²SCAN", "program": "our DFT code", "energy_above_hull_meV_per_atom": 0, "magnetic_order": "none"}, "run_times": {"this_property": ["VASP, r²SCAN ground state with its core levels, 2 runs: 19 s (1 atom, 23×23×23 k-mesh) and 49 s (2 atoms, 5,324 k-points) on 16 vCPUs.", "VASP, r²SCAN ΔSCF core-level binding energy from a ground state and a core-hole run, 2 runs (4×4×4 k-mesh): 3.0 min (27 atoms) and 4.9 min (32 atoms) on 16 vCPUs (AMD EPYC).", "Together these used 2.4 vCPU-hours.", "Its runs, timed or not, include those on its reference."]}}